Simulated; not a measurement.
{"material": "amorphous SiO₂/largely crystalline HfO₂ with an oxide layer of 75% Be and 25% Sr", "family": "dipole layers between amorphous silica and largely crystalline hafnia", "design": {"dopant": "Be", "codopant": "Sr", "share": 25}, "added_cations_1e14_per_cm2": {"Be": 5.44, "Sr": 1.81}, "method": "Learned potentials made this structure. NEP89 quenched the two films, and PET-MAD relaxed them, and then, with every mass set to 25 u, melted the middle of the stack at 5000 K, held it at 3200 K for 4.5 ps, cooled it to 1400 K in 9 ps and then to 100 K, and relaxed it. r²SCAN at 500 eV (PAW, Γ point, dipole correction) then relaxed it for up to 12 steps, towards 0.12 eV/Å. Atoms tagged 0 stayed where the potentials put them, and those tagged 2 moved as one body. The undoped stacks' and crystalline oxides' values were calculated beforehand in the DFT code, with the same PAW files. A threshold shift is the vacuum step of a blank, which is the same stack with a layer of HfO₂, less this stack's.", "check_against_measurements": "This method missed its check: for six elements, differences between mean shifts were 0.32 V off, where 0.25 was allowed and predicting no change gives 0.44. That supports a large change's direction, and not its size. The other quantities are unchecked. No measured shift was compared for Be. Measured with Sr alone, in other stacks: the most negative of five caps of unknown dose (Kirsch et al., Applied Physics Letters, 2008), whose shifts were 0.25 to 0.6 V in size (Sivasubramani et al., VLSI Symposium 2007).", "limits": "There is no silicon channel, gate metal or fixed charge, and the layer was put at the interface by hand. The potentials have no explicit long-range electrostatics. PET-MAD's energies favour large dipoles more than r²SCAN's do, so it probably exaggerates differences between layers. The slab's free faces can set its gap. The melt's height is fixed by an assumed volume for each oxide, which the added thickness mostly repeats.", "note": "This is one small glass. Its step scatters from glass to glass by 0.6 to 1.2 V, depending on the layer, so only the mean of many is a prediction. A state's shares are as the DFT code divides it among the atoms, and another division would give other shares.", "zero_of_the_shifts": "The blank only adds HfO₂ to HfO₂, which should shift nothing, yet its vacuum step lies 0.26 ± 0.05 V from that of the stack with no layer, for an unknown cause. So the zero of these shifts is unsure by about that much, and those from the blank were mostly more negative than the measured ones.", "threshold_shift_of_all_cells_V": {"mean": -0.321, "standard_error": 0.072, "cells": 128, "mean_from_the_stack_with_no_layer": -0.056}, "r2SCAN": {"vacuum_step_hafnia_less_silica_eV": -0.771, "slab_gap_eV": 4.36, "highest_filled_state_shares": {"O": 0.95, "Si": 0.0, "Hf": 0.05, "Be": 0.0, "Sr": 0.0}, "lowest_empty_state_shares": {"O": 0.46, "Si": 0.01, "Hf": 0.33, "Be": 0.07, "Sr": 0.13}, "threshold_shift_V": -0.925, "largest_force_left_eV_per_angstrom": 0.296, "dopants": {"Be": {"effective_coordination_number": 2.92, "oxygen_bond_angstrom": 1.538, "share_of_its_oxygens_on_Si": 0.13, "share_of_its_oxygens_on_Hf": 0.87}, "Sr": {"effective_coordination_number": 4.75, "oxygen_bond_angstrom": 2.48, "share_of_its_oxygens_on_Si": 0.45, "share_of_its_oxygens_on_Hf": 0.55}}, "Si_O_Si_bridges": 45, "oxygens_on_one_Si": 6, "O_O_bonds": 0}, "structure_from_the_learned_potentials": {"cell_angstrom": [10.5, 10.5, 28.0], "elements": "O O O O O Si Si O O O O O O O Si O O Si O O O Si Si Si Si O O Si O O O Si O Si O O O O O O O Si O O O Si O Si O O Si Si O O Si O Si O O Si Si O O O Si O Si O O Si O Si O O O O Hf Hf O Hf Hf O O O O O O O O Hf O O Hf Hf O Hf O Hf Hf O O O Hf O Hf Hf O Hf O Hf O O O O Hf O Hf Hf O Hf O Hf O Hf O O O O O O O O O O O O O O O Hf Hf Hf O O Be Sr O O O Be Be O Be O O Be Be O O Sr", "tags": "0001000011000001111000010111010011111001001001101011111011010011100111102112122122111112222121222111112112221121221212221112111222121122212121121111111111111111", "positions_angstrom": [[8.595, 2.858, 5.206], [7.49, 2.323, 7.516], [4.572, 2.184, 7.8], [4.482, 5.983, 12.062], [8.938, 7.068, 8.457], [7.246, 3.088, 6.107], [4.482, 1.883, 6.211], [7.182, 4.684, 6.389], [8.031, 3.522, 12.004], [4.507, 10.493, 9.549], [0.291, 10.341, 7.87], [3.583, 8.041, 5.754], [9.866, 8.601, 6.164], [5.073, 6.066, 6.318], [10.054, 2.414, 5.808], [10.056, 4.965, 11.513], [1.968, 5.405, 12.011], [4.532, 1.609, 9.336], [3.144, 2.102, 10.075], [5.875, 2.416, 5.527], [7.478, 7.368, 6.356], [3.532, 6.531, 6.358], [8.811, 2.454, 8.438], [4.163, 7.656, 12.019], [6.568, 6.095, 6.892], [8.804, 3.717, 9.442], [1.968, 9.595, 10.282], [3.138, 2.008, 11.702], [2.935, 6.519, 7.878], [3.434, 4.84, 9.888], [10.207, 0.818, 5.47], [3.209, 9.513, 6.342], [2.585, 6.452, 18.991], [0.679, 9.064, 11.102], [9.764, 1.361, 13.447], [4.232, 0.906, 12.172], [8.996, 1.143, 9.357], [2.65, 5.409, 5.544], [6.499, 6.269, 8.514], [5.76, 2.009, 10.363], [4.184, 0.282, 5.966], [2.167, 3.931, 6.085], [1.028, 5.825, 9.551], [8.343, 9.506, 7.983], [10.048, 2.59, 7.418], [7.645, 6.861, 9.488], [6.391, 1.916, 13.096], [9.527, 10.202, 8.88], [7.832, 5.793, 10.667], [0.786, 3.398, 5.382], [3.411, 4.918, 11.494], [0.743, 0.795, 13.224], [9.886, 9.379, 10.201], [3.942, 8.037, 10.404], [0.733, 5.955, 11.137], [2.064, 4.099, 7.72], [3.396, 9.31, 9.54], [0.58, 9.825, 12.52], [1.741, 9.798, 5.746], [8.667, 4.432, 10.882], [8.673, 8.107, 7.188], [3.147, 9.31, 7.944], [0.533, 7.504, 11.509], [5.607, 8.229, 12.44], [6.976, 8.769, 11.761], [3.262, 2.797, 5.68], [2.335, 5.307, 8.79], [7.188, 8.205, 10.247], [6.795, 10.366, 11.605], [5.842, 1.161, 11.807], [8.088, 8.203, 12.796], [0.245, 10.005, 6.28], [4.007, 2.773, 22.728], [5.185, 2.716, 19.077], [5.329, 4.355, 17.189], [1.565, 2.772, 22.788], [9.088, 1.007, 18.627], [2.714, 4.521, 22.362], [9.214, 8.021, 20.774], [3.83, 1.099, 18.569], [0.126, 6.271, 21.264], [9.255, 9.776, 22.724], [5.116, 6.331, 18.96], [2.484, 4.574, 17.236], [10.42, 7.721, 17.007], [7.869, 5.004, 16.842], [3.7, 3.49, 12.227], [9.254, 2.776, 22.726], [6.813, 2.773, 22.781], [2.713, 1.021, 22.361], [6.494, 1.024, 20.963], [4.933, 8.398, 17.121], [7.96, 4.523, 22.355], [3.91, 4.506, 18.658], [1.565, 9.77, 22.787], [0.128, 2.773, 21.258], [9.217, 1.03, 20.77], [1.301, 2.862, 17.646], [6.492, 2.648, 17.204], [7.523, 8.082, 17.07], [5.304, 0.982, 17.128], [7.808, 0.847, 17.014], [2.714, 8.02, 22.364], [7.016, 3.174, 15.28], [1.25, 6.257, 17.525], [5.376, 6.274, 21.254], [6.49, 4.524, 20.964], [7.961, 8.022, 22.356], [5.118, 6.438, 15.651], [8.226, 2.565, 13.688], [3.966, 1.024, 20.776], [10.468, 4.537, 17.047], [6.814, 6.274, 22.779], [4.007, 9.776, 22.733], [9.064, 7.971, 18.56], [3.965, 8.027, 20.777], [3.648, 8.158, 18.692], [7.963, 1.024, 22.353], [1.242, 1.022, 20.972], [0.129, 9.771, 21.257], [10.405, 6.217, 19.116], [8.99, 4.635, 18.605], [7.865, 6.315, 18.928], [5.376, 2.773, 21.255], [1.043, 2.786, 15.55], [7.933, 2.848, 18.588], [0.316, 0.922, 17.55], [1.24, 4.524, 20.976], [1.567, 6.271, 22.794], [4.01, 6.274, 22.73], [10.4, 9.648, 19.146], [6.815, 9.774, 22.782], [5.094, 9.821, 19.15], [2.51, 9.849, 18.531], [9.212, 4.529, 20.771], [3.963, 4.527, 20.774], [9.255, 6.272, 22.735], [10.355, 2.877, 19.132], [1.242, 8.018, 20.975], [6.504, 9.803, 17.589], [5.376, 9.774, 21.258], [6.368, 6.335, 17.285], [7.451, 5.797, 14.291], [6.492, 8.024, 20.965], [10.456, 3.818, 15.579], [1.37, 8.46, 14.62], [3.022, 8.032, 13.029], [2.657, 7.487, 16.539], [1.661, 1.756, 12.276], [7.733, 7.002, 13.576], [4.153, 7.459, 16.119], [9.307, 4.02, 14.661], [1.022, 10.227, 18.277], [2.731, 1.517, 16.868], [7.919, 9.757, 18.989], [8.045, 4.741, 15.295], [1.867, 1.484, 15.591], [2.693, 2.777, 19.086], [1.561, 0.397, 14.566], [5.284, 4.597, 14.202]]}, "structure_after_r2SCAN": {"cell_angstrom": [10.5, 10.5, 28.0], "elements": "O O O O O Si Si O O O O O O O Si O O Si O O O Si Si Si Si O O Si O O O Si O Si O O O O O O O Si O O O Si O Si O O Si Si O O Si O Si O O Si Si O O O Si O Si O O Si O Si O O O O Hf Hf O Hf Hf O O O O O O O O Hf O O Hf Hf O Hf O Hf Hf O O O Hf O Hf Hf O Hf O Hf O O O O Hf O Hf Hf O Hf O Hf O Hf O O O O O O O O O O O O O O O Hf Hf Hf O O Be Sr O O O Be Be O Be O O Be Be O O Sr", "tags": "0001000011000001111000010111010011111001001001101011111011010011100111102112122122111112222121222111112112221121221212221112111222121122212121121111111111111111", "positions_angstrom": [[8.595, 2.858, 5.206], [7.49, 2.323, 7.516], [4.572, 2.184, 7.8], [4.544, 6.05, 12.034], [8.938, 7.068, 8.457], [7.246, 3.088, 6.107], [4.482, 1.883, 6.211], [7.182, 4.684, 6.389], [8.07, 3.528, 11.938], [4.537, 10.536, 9.527], [0.291, 10.341, 7.87], [3.583, 8.041, 5.754], [9.866, 8.601, 6.164], [5.073, 6.066, 6.318], [10.054, 2.414, 5.808], [10.092, 5.016, 11.475], [2.023, 5.47, 12.004], [4.58, 1.649, 9.34], [3.208, 2.166, 10.068], [5.875, 2.416, 5.527], [7.478, 7.368, 6.356], [3.532, 6.531, 6.358], [8.811, 2.454, 8.438], [4.274, 7.719, 11.974], [6.568, 6.095, 6.892], [8.84, 3.746, 9.403], [2.019, 9.612, 10.276], [3.219, 2.104, 11.693], [2.935, 6.519, 7.878], [3.451, 4.875, 9.883], [10.207, 0.818, 5.47], [3.209, 9.513, 6.342], [3.135, 6.989, 18.694], [0.724, 9.129, 11.106], [9.851, 1.481, 13.444], [4.301, 0.997, 12.178], [8.993, 1.145, 9.354], [2.65, 5.409, 5.544], [6.499, 6.269, 8.514], [5.81, 2.074, 10.355], [4.184, 0.282, 5.966], [2.167, 3.931, 6.085], [1.058, 5.89, 9.557], [8.343, 9.506, 7.983], [10.048, 2.59, 7.418], [7.653, 6.855, 9.478], [6.571, 1.784, 13.12], [9.527, 10.202, 8.88], [7.844, 5.803, 10.66], [0.786, 3.398, 5.382], [3.468, 4.979, 11.487], [0.826, 0.968, 13.172], [9.921, 9.398, 10.202], [4.041, 8.082, 10.368], [0.774, 6.021, 11.147], [2.064, 4.099, 7.72], [3.44, 9.345, 9.528], [0.664, 9.973, 12.482], [1.741, 9.798, 5.746], [8.711, 4.461, 10.846], [8.673, 8.107, 7.188], [3.147, 9.31, 7.944], [0.585, 7.571, 11.548], [5.734, 8.242, 12.421], [7.046, 8.847, 11.686], [3.262, 2.797, 5.68], [2.335, 5.307, 8.79], [7.23, 8.216, 10.206], [6.784, 10.401, 11.422], [5.914, 1.208, 11.791], [8.216, 8.448, 12.736], [0.245, 10.005, 6.28], [4.572, 3.375, 22.395], [5.742, 3.362, 18.782], [5.728, 4.94, 16.853], [2.13, 3.374, 22.456], [9.617, 1.555, 18.297], [3.28, 5.123, 22.03], [9.78, 8.623, 20.441], [4.331, 1.688, 18.227], [0.691, 6.873, 20.931], [9.821, 10.378, 22.391], [5.666, 7.01, 18.519], [2.992, 5.199, 16.819], [10.831, 8.21, 16.672], [8.24, 5.1, 16.725], [3.784, 3.57, 12.23], [9.82, 3.378, 22.394], [7.379, 3.376, 22.448], [3.279, 1.623, 22.029], [7.06, 1.626, 20.63], [5.275, 9.295, 16.653], [8.526, 5.125, 22.022], [4.392, 5.19, 18.337], [2.13, 10.372, 22.454], [0.693, 3.375, 20.925], [9.782, 1.632, 20.438], [1.842, 3.472, 17.263], [7.024, 3.285, 17.09], [7.936, 8.65, 16.691], [5.81, 1.631, 16.854], [8.32, 1.529, 16.653], [3.279, 8.622, 22.031], [7.106, 3.688, 14.991], [1.752, 6.818, 17.254], [5.941, 6.876, 20.921], [7.055, 5.126, 20.631], [8.526, 8.624, 22.023], [5.436, 7.114, 15.437], [8.291, 2.674, 13.658], [4.532, 1.626, 20.444], [10.93, 5.098, 16.666], [7.379, 6.876, 22.447], [4.572, 10.378, 22.401], [9.536, 8.545, 18.22], [4.531, 8.629, 20.444], [4.207, 8.761, 18.332], [8.529, 1.626, 22.021], [1.808, 1.624, 20.64], [0.695, 10.373, 20.924], [10.938, 6.785, 18.811], [9.552, 5.124, 18.329], [8.424, 6.854, 18.457], [5.942, 3.375, 20.922], [1.431, 3.242, 15.209], [8.491, 3.318, 18.502], [0.863, 1.493, 17.211], [1.806, 5.126, 20.644], [2.132, 6.873, 22.462], [4.575, 6.876, 22.398], [10.934, 10.22, 18.806], [7.38, 10.376, 22.449], [5.661, 10.383, 18.816], [3.044, 10.476, 18.303], [9.777, 5.131, 20.439], [4.528, 5.129, 20.441], [9.821, 6.875, 22.402], [10.958, 3.488, 18.786], [1.808, 8.62, 20.642], [6.969, 10.423, 17.187], [5.941, 10.376, 20.925], [6.955, 6.8, 16.802], [7.742, 6.315, 14.629], [7.057, 8.626, 20.632], [10.785, 4.229, 15.244], [1.504, 8.746, 14.508], [3.147, 8.131, 12.978], [3.082, 8.155, 16.361], [1.706, 1.9, 12.177], [7.857, 7.444, 13.744], [4.544, 8.228, 15.796], [9.493, 4.201, 14.474], [1.57, 10.82, 17.982], [3.208, 2.057, 16.509], [8.444, 10.342, 18.57], [8.263, 4.918, 15.127], [2.079, 1.821, 15.425], [3.255, 3.413, 18.688], [1.698, 0.655, 14.497], [5.104, 4.989, 14.447]]}, "run_times": ["melt and quench of 2 cells with the learned potential PET-MAD, 64 runs (160 atoms): 2,404 to 5,234 s each on 4 vCPUs (AMD EPYC, Intel Xeon).", "r²SCAN relaxation, 128 runs (160 atoms): 104 to 851 s each on 16 vCPUs (AMD EPYC, Intel Xeon).", "HSE06 single point, 4 runs (160 atoms): 372 to 573 s each on 16 vCPUs (AMD EPYC, Intel Xeon)."]}